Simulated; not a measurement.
{"formula": "KNO3", "space_group": "Pnma", "property": "Seebeck coefficient against doping and temperature", "of": {"carriers": "holes"}, "method": {"name": "Boltzmann equation at a constant relaxation time, on HSE06's bands with spin–orbit coupling, as our own script fitted them to its levels and r²SCAN's", "program": "The DFT code and BoltzTraP2 26.3.1", "known_error": "In our only tests with gaps over 1 eV in r²SCAN, on three oxides and TiCoSb, whose gaps reach 2.2 eV, it fell short of all 14 measured coefficients, typically by a third. Our checks add no k-points between the lines that a note describes, so a value can occasionally be off by several times what they show, above all where many bands cross near an edge, as in a supercell."}, "notes": ["Each mass is that of one parabolic band with as many holes and the same conductivity or Seebeck coefficient.", "The values without an axis are for grains of all orientations side by side.", "While one sign of carrier conducts, the coefficient depends on how the relaxation time changes with energy, and not on its length. The second set of values has scattering in proportion to the density of states, which in doped crystals missed measurements by more, nearly always falling short, and sometimes had the wrong sign.", "Doping only moves the Fermi level in the static crystal's bands, which is crude at 10²¹ per cm³. Phonon drag and polarons are left out, and whether the crystal can be so doped or so heated isn't calculated.", "The remaining notes are on the crystal's structure and ground state.", "The gap in r²SCAN is typically 20 to 30% too narrow, by our tests."], "caution": "Some of these results are doubtful; see the notes after them.", "values": {"net_doping_per_cm3": [1e+18, 1e+19, 1e+20, 1e+21], "seebeck_coefficient_microvolt_per_K": {"300 K": [772, 574, 376, 182], "600 K": [827, 628, 430, 231], "900 K": [847, 649, 450, 250]}, "seebeck_coefficient_with_scattering_by_density_of_states_microvolt_per_K": {"300 K": [736, 538, 340, 148], "600 K": [798, 600, 402, 204], "900 K": [827, 628, 430, 230]}, "seebeck_coefficient_by_axis_microvolt_per_K": {"a": {"300 K": [795, 597, 399, 208], "600 K": [866, 667, 469, 271], "900 K": [881, 682, 484, 284]}, "b": {"300 K": [770, 572, 374, 181], "600 K": [824, 626, 427, 228], "900 K": [843, 645, 446, 246]}, "c": {"300 K": [771, 573, 374, 178], "600 K": [824, 626, 427, 228], "900 K": [null, null, null, null]}}, "conductivity_over_relaxation_time_1e18_per_ohm_m_s": {"300 K": [0.0044, 0.043, 0.43, 4.2], "600 K": [0.0033, 0.033, 0.33, 3.1], "900 K": [0.0025, 0.025, 0.24, 2.3]}, "conductivity_over_relaxation_time_by_axis_1e18_per_ohm_m_s": {"a": {"300 K": [0.0007, 0.007, 0.07, 0.71], "600 K": [0.00069, 0.0069, 0.069, 0.69], "900 K": [0.00062, 0.0062, 0.061, 0.61]}, "b": {"300 K": [0.0077, 0.077, 0.77, 7.3], "600 K": [0.0057, 0.057, 0.57, 5.4], "900 K": [0.0042, 0.042, 0.42, 4.0]}, "c": {"300 K": [0.0046, 0.046, 0.46, 4.5], "600 K": [0.0034, 0.034, 0.34, 3.2], "900 K": [null, null, null, null]}}, "fermi_level_below_the_valence_band_top_eV": {"300 K": [-0.17, -0.12, -0.05, 0.02], "600 K": [-0.4, -0.28, -0.16, -0.04], "900 K": [-0.65, -0.47, -0.29, -0.1]}, "conductivity_mass_in_electron_masses": {"300 K": [6.5, 6.5, 6.5, 6.7], "600 K": [8.6, 8.6, 8.6, 9.1], "900 K": [11, 11, 12, 12]}, "seebeck_mass_in_electron_masses": {"300 K": [8.6, 8.6, 8.6, 8.2], "600 K": [6.6, 6.6, 6.6, 6.3], "900 K": [5.2, 5.2, 5.1, 4.9]}, "highest_power_factor_over_relaxation_time_1e10_W_per_m_K2_s": {"300 K": 14, "600 K": 17, "900 K": 15}, "doping_at_that_power_factor_per_cm3": {"300 K": 1e+21, "600 K": 1e+21, "900 K": 1e+21}, "seebeck_coefficient_at_that_power_factor_microvolt_per_K": {"300 K": 182, "600 K": 231, "900 K": 250}, "gap_of_these_bands_eV": 4.99}, "structure": {"cell": {"a": 6.226, "b": 5.421, "c": 9.198}, "sites": [["K", "4c", 0.2457, 0.25, 0.0836], ["N", "4c", 0.0915, 0.25, 0.7462], ["O", "4c", 0.095, 0.25, 0.6099], ["O", "8d", 0.0917, 0.0496, 0.8144]], "relaxed_in": "r²SCAN", "starting_structure": "a measured one from the Crystallography Open Database"}, "ground_state": {"method": "r²SCAN", "program": "dft", "energy_above_hull_meV_per_atom": 0, "magnetic_order": "none"}, "notes_on_the_results": {"notes": ["The holes are so heavy that they may hop rather than move in bands, which the calculation assumes.", "The bands are r²SCAN's, corrected by a fit to HSE06's own levels at 38 k-points. Near the edges the fit misses a point that is left out of it by about 3 meV, on average.", "The bands have a gap of 4.99 eV, against a gap of 3.51 eV in r²SCAN with spin–orbit coupling.", "Within 0.3 eV of their top, the valence bands have maxima at Γ (one valley), at the zone-boundary point k = (0.5, 0, 0) (one valley, 0.01 eV lower), at the zone-boundary point k = (0, 0, 0.5) (one valley, 0.05 eV lower) and at the zone-boundary point k = (0.5, 0, 0.5) (one valley, 0.13 eV lower). Here k is in the reciprocal axes of the conventional cell. Valleys with a barrier of under 15 meV between them count as one. Where two bands cross, the interpolation can make the crossing look like a valley.", "The sums count the calculated bands' states within 1.2 eV of the band edges, with BoltzTraP2's limit on the Fermi function's argument (fd._FD_XMAX) set to 60. For the second set, our script finds the mean squared velocity at each energy in bins of 0.005 meV, on up to eight randomly shifted k-meshes.", "BoltzTraP2 interpolated the bands from 203 k-points that symmetry leaves distinct, and misses further points near the edges by about 1 meV. The crystal's lattice planes lie up to 9.2 Å apart, so each k-point near a band edge was put on a line of 12 across the zone, at right angles to those planes. As a check, the sums were repeated with lines of half as many, and with a Fourier series that is smoother from one line to the next, each time with other random shifts. That changes the given tables of Seebeck coefficients and conductivities by 5% or less, with a coefficient's size taken as at least 86 μV/K and at most 500. Any that it changes by over 5%, or doesn't give, is null, as is an axis's coefficient wherever its conductivity is. So is any mass or power factor that rests on one, or itself changes by over 10%, or whose best doping isn't settled.", "The highest power factor is sought among the dopings of 10¹⁷ to 10²¹ per cm³ that give the coefficient the carriers' own sign, and leave the Fermi level within 0.5 eV of the gap. At 300, 600 and 900 K it is still rising at one of those limits."]}, "run_times": {"this_property": ["r²SCAN+SOC single point with band energies, 3 runs (20 atoms, 36 k-points): from 15 s (bands at 8 k-points) to 46 s (bands at 62 k-points) on 16 vCPUs (Intel Xeon), summing to 85 s.", "Gaussian-process model of a hybrid's correction to the bands, 3 runs: 1 s each on 4 vCPUs (Intel Xeon), summing to 3 s.", "HSE06+SOC single point with band energies, 2 runs (20 atoms, 18 k-points, light settings): 67 s (bands at 12 k-points) and 2.6 min (bands at 18 k-points) on 16 vCPUs (AMD EPYC).", "r²SCAN+SOC single point with band energies, 2 runs (20 atoms, 36 k-points): 23 s (bands at 70 k-points) and 49 s (bands at 71 k-points) on 16 vCPUs (Intel Xeon).", "BoltzTraP2, band interpolation and Boltzmann transport, 3 runs (20 atoms, 10 bands): from 15 s (109 irreducible k-points) to 19 s (203 irreducible k-points) on 4 vCPUs (AMD EPYC), summing to 52 s.", "BoltzTraP2, band interpolation and search for valleys (20 atoms, 10 bands, 68 irreducible k-points): 3 s on 4 vCPUs (AMD EPYC).", "Together these used 1.7 vCPU-hours."]}}